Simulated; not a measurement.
{"formula": "Rb2TlNiF6", "space_group": "R-3", "property": "band gap", "method": {"name": "HSE06, without phonons or spin–orbit coupling, but for the values that name the coupling", "program": "dft", "known_error": "In our tests on 44 magnetic insulators of 3d metals, HSE06 missed the measured gap, mostly an edge of absorption, by 0.7 eV on average, and was usually too wide."}, "notes": ["Whether the gap is direct is judged in the zone of the magnetic cell, which is twice as large as the crystal's primitive cell and folds its bands.", "That is with the moments along c, and is only an estimate, since a magnet's band edges may be other states in the two methods.", "The remaining notes are on the crystal's structure and ground state.", "r²SCAN+U can choose the wrong magnetic order, or give one to a crystal that really has none."], "caution": "The crystal's structure or ground state is in some doubt; see the notes after the results.", "structure": {"cell": {"a": 6.148, "c": 30.96}, "sites": [["Rb", "6c", 0, 0, 0.1207], ["Rb", "6c", 0, 0, 0.3707], ["Tl", "3a", 0, 0, 0], ["Tl", "3b", 0, 0, 0.5], ["Ni", "6c", 0, 0, 0.2442], ["F", "18f", 0.0129, 0.4847, 0.8711], ["F", "18f", 0.0333, 0.4817, 0.3877]], "relaxed_in": "r²SCAN+U (U = 2.4 eV on Ni)", "starting_structure": "a calculated one from the Open Quantum Materials Database"}, "values": {"band_gap_eV": 1.6, "gap_type": "indirect", "least_direct_gap_eV": 2.31, "band_gap_with_spin_orbit_eV": 1.61, "sizes_of_the_largest_moments_within_atomic_spheres_μB": {"Ni": 1.72}}, "ground_state": {"method": "r²SCAN+U", "program": "dft", "energy_above_hull_meV_per_atom": 56, "band_gap_eV": 0.84, "band_gap_with_spin_orbit_eV": 0.84, "magnetic_order": "antiferromagnetic"}, "notes_on_the_results": {"notes": ["The gap with spin–orbit coupling is HSE06's, plus the 0.01 eV that the coupling adds to the gap in r²SCAN+U on this structure.", "The remaining notes are on the crystal's structure and ground state.", "The crystal's relaxation began in space group I4/m with 10 atoms in the primitive cell, and didn't keep that symmetry.", "Against the structure on which the magnetic orders were first compared, the lowest one's relaxation strains the crystal by up to 2.5% and shifts atoms by up to 0.36 Å."]}, "run_times": {"this_property": ["HSE06 single point with band energies (40 atoms, 16 k-points, bands at 6 k-points, spin-polarised): 90 s on 32 vCPUs (AMD EPYC)."]}}